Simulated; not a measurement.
{"formula": "MgRuO4", "space_group": "Pnc2", "property": "surface energy and work function", "of": {"face": "(0 1 1)", "terminations": ["O, with Ru at 0.64 Å beneath it as cut", "O, with Mg at 0.70 Å beneath it as cut"]}, "method": {"name": "r²SCAN on a slab", "program": "dft", "known_error": "In our r²SCAN tests on four faces of Fe and Ni, work functions were 0.25 to 1.0 eV too low, and Fe's mean surface energy matched measurement; other magnets' are untested."}, "notes": ["The slab was started in the crystal's magnetic order, and no other was tried at the face.", "The surface stress is rough: in our test on one face of a metal, it went from 0.8 to 1.9 N/m with the mesh and the thickness.", "The moments are sizes, for each element's outermost atoms, however deep those lie. Each is within a sphere whose radius is about 0.4 of its atom's shortest bond, so a change in that bond at the face changes the value by that alone.", "The cut breaks 5.5 Mg–O (2.01 Å) and 5.5 Ru–O (1.90 Å) bonds per nm², for the two new faces together.", "The slab's two sides differ, so its energy and stress are their means, and any pair of numbers is in the order of the terminations.", "The slab is bare and stoichiometric. A learned potential (PET-OMat) chose its cut and starting positions, from which r²SCAN relaxed it, with its middle held. A reconstruction may have been missed, and no other thickness was tried.", "The remaining notes are on the crystal's structure and ground state.", "Without a U, r²SCAN can turn an insulating oxide or halide with moments into a metal.", "r²SCAN can give a metal moments that are too large, or that the real one lacks, and can choose the wrong order."], "caution": "Some of these results are doubtful; see the notes after them.", "values": {"mean_surface_energy_J_per_m2": 0.76, "work_function_eV": [6.37, 6.14], "mean_tensile_surface_stress_averaged_over_directions_N_per_m": -0.7, "outer_atoms_move_out_from_slab_middle_A": [{"O": 0.87}, {"O": -0.1}], "moment_within_spheres_of_topmost_atoms_μB": [{"Ru": 0.01}, {"Ru": 0.73}], "their_moment_within_spheres_in_the_crystal_μB": [{"Ru": 0.84}, {"Ru": 0.84}]}, "structure": {"cell": {"a": 5.055, "b": 4.494, "c": 5.57}, "sites": [["Mg", "2a", 0, 0, 0], ["Ru", "2b", 0.5, 0, 0.3114], ["O", "4c", 0.1896, 0.2097, 0.2848], ["O", "4c", 0.3478, 0.744, 0.5444]], "relaxed_in": "r²SCAN", "starting_structure": "a calculated one from the Alexandria database", "slab": {"atoms": 36, "thickness_A": 10.5, "surface_cell": {"a": 5.05, "b": 7.16, "gamma": 90.0}}}, "ground_state": {"method": "r²SCAN", "program": "dft", "energy_above_hull_meV_per_atom": 76, "magnetic_order": "antiferromagnetic"}, "notes_on_the_results": {"notes": ["Relaxing moves O atoms by up to 1.4 Å, so the values are of a face that has rearranged, and may no longer end as it was cut.", "The slab has a gap of 0.19 eV, at whose middle the Fermi level is taken.", "The remaining notes are on the crystal's structure and ground state.", "The ground state leaves out spin–orbit coupling, which is strong on Ru, and can change or remove the moments, and with them the order and any gap."]}, "run_times": {"this_property": ["The learned potential PET-OMat, first guess at the structure, which DFT may not use (12 atoms): 11 s on 4 vCPUs (Intel Xeon).", "The learned potential PET-OMat, screening and relaxations of candidate slabs, 3 runs (at most 96 atoms): from 80 s (1 face) to 8.8 min (13 faces) on 16 vCPUs (AMD EPYC), summing to 12 min.", "r²SCAN relaxation in a fixed cell, 3 runs (spin-polarised, cell with vacuum): from 2.2 min (24 atoms, 72 k-points, 6 steps) to 4.0 min (36 atoms, 63 k-points, 7 steps) on 16 vCPUs (Intel Xeon), summing to 9.2 min.", "r²SCAN single point, 6 runs (spin-polarised): from 1.7 min (12 atoms, 1,690 k-points) to 6.3 min (36 atoms, 130 k-points, cell with vacuum) on 16 vCPUs (Intel Xeon), summing to 19 min.", "r²SCAN single point with band energies (36 atoms, 88 k-points, bands at 29 k-points, spin-polarised, cell with vacuum): 4.7 min on 16 vCPUs (Intel Xeon).", "Together these used 12 vCPU-hours.", "These runs were for 3 cuts of its faces together."]}}